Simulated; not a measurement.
{"formula": "TiV2O4", "space_group": "Fd-3m", "property": "orbital make-up of the electronic states", "method": {"name": "r²SCAN+U (U = 1.4 eV on Ti and 1 eV on V), with Löwdin's projections of the states", "program": "our DFT code", "known_error": "In our tests on eleven compounds of Cr to Ni, VASP's U, which acts on other orbitals than our DFT code's, gave the d states 1 to 9 points more of the valence edge, in one made the lowest empty state another band's, and moved the d states' centre up by up to 0.4 eV and the anion's p down by up to 0.6 in the five where those were compared, while another choice of orbitals often changes a share by 10 to 60% of itself."}, "notes": ["Our DFT code projects the states on free atoms' orbitals, made orthogonal by Löwdin's method, and our own script averages over energy, so counts and shares are approximate.", "A shell's centre is the mean energy of the middle 80% of its filled states, over all its element's atoms, and its marks are the means around their 10% and 90% points. Its count includes its share of the bonds, so a formally empty shell has one too.", "What a shell has below the lowest energy that is counted, as in the 2s bands of N, O and F, is left out, so its count can be short.", "Energies are from the valence-band top, and states are counted down to −12 eV. A shell may have gaps between its marks, so its centre is a mean and needn't be a level. Weight in a distant band can pull a mark far out, and the centre too.", "The U lowers the filled states of the shell that it acts on and raises the empty ones, so these figures depend on its size.", "The shares of the highest filled and the lowest empty state are means over any states that are degenerate with them. Those within 0.3 eV can differ, since a flatter band nearby can outweigh that state.", "The rest of the states lies in shells that aren't named, such as most elements' outer s, or in no orbital, as between the atoms. Most metals' empty p shells aren't projected on, so their neighbours' counts and shares take in part of that weight.", "The remaining notes are on the crystal's structure and ground state.", "In our tests on oxides, the gap in r²SCAN with a U missed measured ones by 0.5 eV on average, and was about as often too wide as too narrow.", "r²SCAN+U can choose the wrong magnetic order, or give one to a crystal that really has none."], "caution": "The crystal's structure or ground state is in some doubt; see the notes after the results.", "values": {"filled_shells": {"Ti 3d": {"electrons_per_atom": 2.0, "centre_eV": -5.68, "lower_mark_eV": -7.1, "upper_mark_eV": -1.1}, "V 3d": {"electrons_per_atom": 3.5, "centre_eV": -1.54, "lower_mark_eV": -6.2, "upper_mark_eV": -0.1}, "O 2p": {"electrons_per_atom": 5.0, "centre_eV": -5.61, "lower_mark_eV": -7.0, "upper_mark_eV": -4.3}}, "shares_within_0.3_eV_of_the_valence_band_top_percent": {"V 3d": 88, "O 2p": 7, "Ti 3d": 4, "the rest": 1}, "shares_within_0.3_eV_of_the_conduction_band_bottom_percent": {"Ti 3d": 75, "V 3d": 12, "O 2p": 9, "the rest": 3}, "shares_of_the_highest_filled_state_percent": {"V 3d": 88, "O 2p": 9, "Ti 3d": 2, "the rest": 1}, "shares_of_the_lowest_empty_state_percent": {"Ti 3d": 67, "V 3d": 27, "O 2p": 5}}, "structure": {"origin_choice": 2, "cell": {"a": 8.521}, "sites": [["Ti", "8a", 0.125, 0.125, 0.125], ["V", "16d", 0.5, 0.5, 0.5], ["O", "32e", 0.2502, 0.2502, 0.2502]], "relaxed_in": "r²SCAN+U (U = 1.4 eV on Ti and 1 eV on V)", "starting_structure": "a calculated one from the Open Quantum Materials Database"}, "ground_state": {"method": "r²SCAN+U", "program": "our DFT code", "energy_above_hull_meV_per_atom": 0, "magnetic_order": "antiferromagnetic"}, "notes_on_the_results": {"notes": ["The remaining notes are on the crystal's structure and ground state.", "In its magnetic order, a distortion strains the crystal by up to 0.4% and shifts atoms by up to 0.03 Å, which is averaged out in the structure that is given."]}, "run_times": {"this_property": ["Our DFT code, r²SCAN+U single point with density of states (28 atoms, 48 k-points, 567-point k-mesh for the density of states, spin-polarised): 2.7 min on 16 vCPUs (Intel Xeon)."]}}